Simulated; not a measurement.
{"formula": "Th3Au2Si4", "space_group": "C2/m", "property": "Mössbauer parameters", "of": {"nucleus": "197Au"}, "method": {"name": "r²SCAN", "program": "dft", "known_error": "Those of linear gold(I) were 11 to 38% too small, and those of square-planar gold(III) up to 1.9 mm/s off, most of all where the measured one is near zero."}, "notes": ["Spin–orbit coupling is left out, which can move the gradients at and beside Th and Au. In our tests it moved some heavy elements' by next to nothing, and Bi's in Bi₂Se₃ by over half.", "The line was fitted to shifts from −1.47 to +2.45 mm/s, so one outside that range may be further off."], "structure": {"cell": {"a": 11.147, "b": 4.235, "c": 8.363, "beta": 99.73}, "sites": [["Th", "2a", 0, 0, 0], ["Th", "4i", 0.3347, 0, 0.3253], ["Au", "4i", 0.3873, 0, 0.7197], ["Si", "4i", 0.0605, 0, 0.398], ["Si", "4i", 0.2768, 0, 0.949]], "relaxed_in": "r²SCAN", "starting_structure": "a calculated one from the Alexandria database"}, "values": {"sites": {"Au": {"isomer_shift_mm_per_s": null, "quadrupole_splitting_mm_per_s": 0.85, "Vzz_1e21_V_per_m2": 7.43, "asymmetry": 0.69, "Vzz_axis": "at 87° to its shortest bond (to Si)"}}}, "ground_state": {"method": "r²SCAN", "program": "dft", "energy_above_hull_meV_per_atom": 0, "magnetic_order": "none"}, "notes_on_the_results": {"notes": ["The parameters are for atoms at rest. Velocities are for the γ ray of 77.3 keV. The splitting has the sign of eQVzz, for the ground level's tabulated quadrupole moment Q of +547 mb (Stone, IAEA, INDC(NDS)-0833, 2021).", "At Au the isomer shift comes out as +4.50 mm/s.", "By Löwdin's projections in the DFT code, Au's d orbitals hold 9.45 electrons, and dxy + dx²−y² − (dxz + dyz)/2 − dz² is −0.07, with z along the axis of Vzz. These counts move charge from anions to cations, so they compare only between sites with like neighbours, and to about 0.03 electron. A positive imbalance makes Vzz more positive, but uneven p orbitals, which aren't counted, often outweigh it.", "The isomer shift is against a source in Pt, from the density at the nucleus by a straight line that is fitted to the measured shifts of 12 sites. It misses those by nearly a fifth of their range, so the shift isn't given as a value."]}, "run_times": {"this_property": ["r²SCAN single point with electric field gradients (9 atoms, 2,430 k-points): 2.1 min on 16 vCPUs (Intel Xeon).", "r²SCAN single point with electric field gradients on a coarser k-mesh as a check (9 atoms, 1,080 k-points): 72 s on 4 vCPUs (Intel Xeon).", "r²SCAN single point (9 atoms, 480 k-points): 18 s on 16 vCPUs (Intel Xeon).", "Together these used 44 vCPU-minutes."]}}